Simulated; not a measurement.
{"formula": "Cs2LiPuBr6", "space_group": "P-3m1", "property": "refractive index and optical absorption", "method": {"name": "r²SCAN+rVV10 by independent particles, moved to HSE06's gap, without excitons, local fields, phonons or spin–orbit coupling", "program": "dft", "known_error": "We have no test on magnets, and in our tests on 54 other crystals with direct gaps over 1.2 eV, it missed the refractive index measured below the gap by 3% on average."}, "notes": ["Spin–orbit coupling, which is left out, splits a partly filled f shell, and may change the gap and this spectrum markedly.", "The onsets share the error of HSE06's gap. We have no test on such magnets, and in our tests on four magnetic dioxides of actinides HSE06 missed the measured gap by 0.3 eV on average.", "The remaining notes are on the crystal's structure and ground state.", "A partly filled 5f shell has several states in r²SCAN, and a calculation can end in one that is up to 0.1 eV per atom above the lowest, with another gap and another ranking of the magnetic orders.", "r²SCAN puts the filled 5f levels of plutonium too high and the empty ones too low, so the real gap may be much wider than r²SCAN's, as it was by 1.5 to 2 eV in our tests of three dioxides.", "With spin–orbit coupling a gap in r²SCAN+rVV10 is usually too narrow, so it needn't be nearer the real one than the gap without.", "r²SCAN+rVV10 can choose the wrong magnetic order, or give one to a crystal that really has none."], "caution": "Some of these results are doubtful; see the notes after them.", "structure": {"cell": {"a": 7.679, "c": 6.735}, "sites": [["Cs", "2d", "1/3", "2/3", 0.2382], ["Li", "1a", 0, 0, 0], ["Pu", "1b", 0, 0, 0.5], ["Br", "6i", 0.168, 0.832, 0.7618]], "relaxed_in": "r²SCAN+rVV10", "starting_structure": "a calculated one from the Alexandria database"}, "values": {"refractive_index_at_long_wavelengths": 1.72, "electronic_permittivity": 2.96, "refractive_index_at_589_nm": 1.74, "refractive_index_at_589_nm_by_polarisation": {"across c": 1.73, "along c": 1.76}, "birefringence_at_long_wavelengths": 0.025, "birefringence_at_589_nm": 0.028, "abbe_number": 45, "onset_of_direct_absorption_at_1_per_μm_eV": 3.75, "onset_above_band_gap_eV": 0.22, "onset_of_direct_absorption_at_10_per_μm_eV": 5.7, "direct_absorption_at_589_nm_per_μm": 0, "efficiency_of_an_ideal_solar_cell_0.5_μm_thick_by_direct_absorption_percent": 0.2}, "ground_state": {"method": "r²SCAN+rVV10", "program": "dft", "energy_above_hull_meV_per_atom": 11, "magnetic_order": "antiferromagnetic"}, "notes_on_the_results": {"notes": ["Every transition is moved up by 2.49 eV, which makes the least direct gap 3.54 eV, as in HSE06. That is also its band gap, to within 0.02 eV.", "The transition across r²SCAN+rVV10's least direct gap is forbidden or nearly so: its Kane energy 2|p|²/m is under 0.01 eV. No transition at that point up to 3.0 eV higher has a mean Kane energy of 1 eV.", "Some polarisation reaches 1 per μm at 3.72 eV, but from 3.81 to 5.48 eV none does, and only at 5.52 eV do they all. By axis, it is first reached at 3.74 eV across c and 5.50 eV along c. In between, the strongest absorption falls back to 0.00 per μm, at 4.66 eV.", "Up to 11 eV, the mean ε₂, smoothed by 0.1 eV, has peaks of 0.92 at 6.0 eV and 1.1 at 6.6 eV.", "The shift exceeds the gap that it corrects, so the strength of the absorption near the edge is uncertain. Where that absorption is strong, the index is uncertain too, even at long wavelengths. In a magnet one shift for all transitions is crude, and those within an ion's own shell, which colour many such crystals, are missing. Its magnetic order, with its orbitals, has less symmetry than the given structure, and so adds to any difference between polarisations. Domains, or warmth, would average that part out. With Pu, spin–orbit coupling could lower the edge by anything from almost nothing to about 1.2 eV, and no value from this spectrum is corrected for that. If p, d or f levels of Pu form a band edge, spin–orbit coupling mixes them, which can brighten a weak or forbidden transition, though not one that parity forbids, and can shrink the spread between polarisations. r²SCAN+rVV10 misplaces the f levels of Pu, so the transitions from or to them are unreliable.", "The order of its spins splits polarisations that the given structure makes alike, so the spread of the onsets is unsure, and the birefringence may owe something to that order.", "A weaker band lies below the main absorption, and the onset at 1 per μm may be either's.", "The remaining notes are on the crystal's structure and ground state.", "The crystal lies 11 meV per atom above another structure of this formula, one built by analogy with a form of Cs₂LiCeBr₆, in space group Fm-3m.", "The ground state's moments on plutonium are the spins alone, without the orbital moments that spin–orbit coupling brings. The real moments on plutonium, and their order, may be quite different, or they may vanish."]}, "run_times": {"this_property": ["HSE06 single point with band energies, 2 runs (20 atoms, 16 k-points, bands at 6 k-points, spin-polarised): 5.5 to 16 min each on 32 vCPUs.", "PBEsol+U single point, 2 runs (20 atoms, 9 k-points, spin-polarised): 29 s to 3.5 min each on 4 vCPUs (Intel Xeon).", "PBEsol+U search for the lowest filling of the orbitals (20 atoms, 9 k-points, spin-polarised, light settings): 2.5 min on 4 vCPUs (Intel Xeon).", "r²SCAN+rVV10 single point with independent-particle optics, 2 runs (20 atoms, 72 k-points, spin-polarised): 3.8 min (1 k-point for the optics, 58 empty bands) and 51 min (142 empty bands, k·p interpolation between the k-points) on 16 vCPUs (Intel Xeon).", "Together these used 27 vCPU-hours."]}}